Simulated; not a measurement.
{"property": "core-level binding energies and their shifts (XPS)", "surface": "Ge(100)-(2×1), with one SH and one H on each dimer, and every SH on the same side of the row", "species": "What this step leaves on the surface.", "step": "First ligand exchange, on Ge(100)-(2×1), with one SH and one H on each dimer, and every SH on the same side of the row: SiMe₃(NMe₂) binds at S–H and loses NMe₂ as HNMe₂", "equation": "S–H* + SiMe₃(NMe₂) → S–SiMe₃* + HNMe₂", "notation": "A star marks what is bound to the surface. Me is methyl and NMe₂ is dimethylamido.", "molecules": ["SiMe₃(NMe₂), (dimethylamino)trimethylsilane (DMATMS)", "HNMe₂, dimethylamine"], "structure_from": "r²SCAN+rVV10 in our DFT code relaxed it, after a search with a learned potential. In that functional the step's energy is -0.44 eV, where a negative one is downhill. That doesn't show that the step occurs, and the product may have lower forms.", "series": ["Core levels after a step on several surfaces: SiMe₃(NMe₂) binds at X–H and loses NMe₂ as HNMe₂, changing the surface"], "slab": "The slab was cut from the bulk crystal, with 7 atomic layers and an H-capped back. The lowest 2 layers and their H are held. The best arrangements from annealing with the learned potential PET-MAD-S were at most 0.01 eV lower in DFT. Here its cell has 56 Ge, 4 S, 32 H, Si and 3 C in all, on 1.28 nm², which makes 0.78 of the added species per nm².", "definition": "A binding energy is the energy that takes one electron out of that atom's core shell, with the other electrons relaxed and the nuclei held, as in the main line of an X-ray photoelectron spectrum (XPS). It counts from the clean face's vacuum level, with the substrate's own lines held where they are on the clean face, as spectra are aligned in practice. A measured spectrum counts from the sample's Fermi level, and so lies several eV lower, so it's the distances between the lines here, the substrate's included, that compare with one. A shift is this line less the other, so that a positive one is a higher binding energy. Its initial-state part is the change in the depth of the shell's Kohn–Sham level without a hole, and its final-state part is the rest, which is negative where the hole is better screened. Satellites, multiplets and vibrations are left out.", "method": "Plane-wave PAW DFT in VASP 6.6.1, in r²SCAN, HSE06 and PBEsol, all on that one structure, with a cutoff of 450 eV, real-space projectors, Gaussian smearing of 0.05 eV, a shifted 2×2 mesh, and the Coulomb kernel cut off across the vacuum. The PAW files are Ge_d, S_GW, H, Si_GW and C. Each energy is the difference of two self-consistent total energies, with and without the hole (ΔSCF). The hole is spherical and has no spin, and the rest of the core is frozen. The runs have no spin. The electron leaves the slab. Our own classical correction turns the thin slab, with a hole in every cell, into a thick solid with one hole. It treats the hole as a charge in a layered dielectric (after Komsa and Pasquarello, Phys. Rev. Lett. 110, 095505, 2013), whose permittivity is the slab's own answer to a field in r²SCAN. With a hole the bands' fillings are held, with few or no empty bands, so VASP's warnings of too few bands and of their order are expected. The energy is minimised until a step gains under 3 meV, or for at most 16 steps (twice, if those still gain over 30), in PBEsol from the ground state's orbitals, and then in each other functional from the last one's. That aims at the state which grows out of the ground state, though where the hole pulls an empty level down, electrons can drift into it. Ge's 3d shell is in the valence, so a hole in its 3p shell stands in for one in 3d. HSE06 took one point of that mesh, plus r²SCAN's change from there to the whole mesh. Charges are Bader's, from critic2, and count the hole's own. They're only a rough guide to a shift, since a hole makes its atom's basin swell, and the border between two atoms of one element moves easily. So a species' gain of Bader electrons overstates what the hole draws from the slab, most of all where its atom is bonded to the surface. A bond here is a distance within about 0.4 Å of the sum of two covalent radii. For H that is 0.3 Å, so a line's fragment may be named without an H that bridges to the surface.", "scale": "The calculation gives only differences, so each functional is made to match one measured line of each element, which no shift depends on: Si 2p3/2 at 107.1 eV in SiH4 gas (our estimate from the 107.3 eV that Ozaki et al., 2016 give for Si 2p, which we take for the doublet's centre); C 1s at 290.84 eV in CH4 gas (as given by Wang and Chong, 2025); S 2p3/2 at 170.2 eV in H2S gas (as given by Jolly, 1980); Ge 3d5/2 at 36.85 eV in GeH4 gas (our estimate from the unresolved doublet's 36.9 eV in Perry and Jolly, 1973, on a later calibration).", "known_errors": "Our lab check was on bare and ended faces of Si, Ge, diamond and SiC, small organic molecules on Si and Ge, and bare III–V faces. r²SCAN missed 31 measured shifts between two lines of one element in one sample by 0.12 eV on average, or 25% of their mean size (HSE06 by 0.12 eV and PBEsol by 0.14 eV), and by 0.6 at most, and had the right sign in 24 of the 25 of 0.2 eV or more. It missed 6 distances between lines of unlike elements by 0.17 eV on average, or 0.06% (HSE06 by 0.16 eV and PBEsol by 0.24 eV), and by 0.3 at most. In a change of those from one species or surface to another it missed by 0.23 eV, or 25% of the changes' mean size. That met our own marks. It had no case like this one, with such a species on this sort of substrate, so these values' errors may be larger. On the molecules by which we chose the PAW files, r²SCAN's shifts differed on average from those of all-electron PySCF, whose whole core relaxes, by 0.18 eV for Si (7%; 6 molecules; 0.11 eV in the final-state part alone), 0.05 eV for C (1%; 10 molecules; 0.03 eV in the final-state part alone), 0.29 eV for S (6%; 6 molecules; 0.05 eV in the final-state part alone) and 0.04 eV for Ge (1%; 5 molecules; 0.10 eV in the final-state part alone). In tests on a few insulators and semiconductors, a line moved by 0.03 eV on average and 0.16 at most with the holes twice as far apart, at the same coverage (21 holes, in PBEsol); by 0.03 eV on average and 0.10 at most with a thicker slab (9 holes, in PBEsol); by 0.01 eV on average and 0.08 at most with a finer k-mesh (15 holes, in PBEsol); by 0.03 eV on average and 0.13 at most with a cutoff of 600 eV and exact projectors (9 holes, in r²SCAN). No shift of a surface species from a free molecule was checked against measurements, and such a one also has the error of the face's vacuum level. The lines are for this coverage, and include the field of the species in the other cells. In three PBEsol tests outside metals, a quarter of the coverage moved a line by 0.14 to 0.37 eV, or 14 to 27% of the species' change to the vacuum level. A line also depends on its structure: bonds 0.02 Å shorter moved one molecule's Hf 4f by 0.22 eV.", "substrate": {"about": "Its own lines are of a hole on one atom near the clean slab's middle, which is only 6 Å under its outermost atoms, moved by their initial-state shifts to the mean of that element's atoms there.", "binding_energy_eV": {"Ge 3d5/2": {"r²SCAN": 34.16, "HSE06": 34.25, "PBEsol": 34.18}}, "standard_deviation_of_those_atoms'_levels_in_r²SCAN_eV": {"Ge": 0.11}, "electronic_permittivity_in_the_slab's_middle_in_r²SCAN": 14.8, "change_of_the_vacuum_level_from_the_clean_face's_in_r²SCAN_eV": -0.46}, "lines": [{"line": "Si 2p3/2", "atom": "Si1", "which_is": "Si in C3H9Si, bonded to 3 C, and to S of the surface", "atoms_like_it_with_itself": 1, "bond_lengths_ang": {"C": [1.86, 1.87, 1.87], "surface S": [2.17]}, "height_over_the_clean_face's_outermost_heavy_atom_ang": 1.4, "binding_energy_eV": {"r²SCAN": 105.43, "HSE06": 105.45, "PBEsol": 105.38}, "shifts": [{"from": "free SiMe3(NMe2)'s Si bonded to N and 3 C", "eV": {"r²SCAN": -0.43, "HSE06": -0.42, "PBEsol": -0.48}, "initial-state_part_in_r²SCAN_eV": 1.21, "final-state_part_in_r²SCAN_eV": -1.64}], "in_r²SCAN": {"bader_charge_without_and_with_the_hole_e": [2.75, 1.68], "species'_gain_of_bader_electrons_with_the_hole": 0.65, "correction_for_the_hole's_images_already_included_eV": 2.96}}, {"line": "C 1s", "atom": "C2", "which_is": "C in C3H9Si, bonded to 3 H and Si", "atoms_like_it_with_itself": 3, "bond_lengths_ang": {"H": [1.09, 1.09, 1.09], "Si": [1.87]}, "height_over_the_clean_face's_outermost_heavy_atom_ang": 1.3, "binding_energy_eV": {"r²SCAN": 288.92, "HSE06": 288.94, "PBEsol": 288.9}, "shifts": [{"from": "free SiMe3(NMe2)'s C bonded to 3 H and Si", "eV": {"r²SCAN": -0.76, "HSE06": -0.76, "PBEsol": -0.83}, "initial-state_part_in_r²SCAN_eV": 0.77, "final-state_part_in_r²SCAN_eV": -1.53}], "in_r²SCAN": {"bader_charge_without_and_with_the_hole_e": [-0.7, -1.41], "species'_gain_of_bader_electrons_with_the_hole": 0.14, "range_of_the_like_atoms'_initial-state_shifts_from_this_one_eV": [-0.07, 0.02], "correction_for_the_hole's_images_already_included_eV": 2.96}}, {"line": "S 2p3/2", "atom": "S3", "which_is": "surface S bonded to Ge, and to Si of the species", "atoms_like_it_with_itself": 1, "bond_lengths_ang": {"Ge": [2.25], "species Si": [2.17]}, "hydrogen_bonds": ["accepted from S, 2.65 Å from the H"], "height_over_the_clean_face's_outermost_heavy_atom_ang": -0.1, "binding_energy_eV": {"r²SCAN": 166.55, "HSE06": 166.55, "PBEsol": 166.59}, "in_r²SCAN": {"bader_charge_without_and_with_the_hole_e": [-1.06, -0.66], "correction_for_the_hole's_images_already_included_eV": 2.67}}], "agreement_of_the_functionals": {"shifts_whose_sign_they_agree_on": 2, "shifts_whose_sign_they_disagree_on": 0, "their_mean_span": "0.07 eV, or 12% of the shifts' mean size"}, "clean_face's_top_atoms'_binding_energies_in_r²SCAN_eV": ["S bonded to H and Ge, 0.1 Å deep: 167.14"], "structure": {"about": "In Å, with z along the outward normal. The atoms with lines are numbered, and the rest of the species and the slab's nearest atoms follow.", "cell_ang": [[11.313, 0.0, 0.0], [0.0, 11.313, 0.0], [0.0, 0.0, 26.0]], "atoms": ["Si1 0.00 0.00 0.00", "C2 1.84 0.33 -0.09", "S3 -1.04 1.10 -1.56", "H 2.06 1.38 0.14", "H 2.36 -0.30 0.64", "H 2.25 0.11 -1.07", "C -0.70 0.74 1.56", "H -0.25 0.27 2.43", "H -1.78 0.58 1.62", "H -0.51 1.81 1.62", "C -0.39 -1.82 -0.08", "H -0.17 -2.26 -1.05", "H -1.45 -1.99 0.13", "H 0.20 -2.36 0.67", "Ge -0.35 0.29 -3.54", "H 1.86 -1.93 -2.17", "H 0.81 2.99 -1.44", "H 4.58 1.01 -2.10", "H -1.08 -4.66 -2.09", "S -3.91 -1.77 -1.57", "Ge 1.43 -1.50 -3.58", "S 1.73 3.97 -1.63", "Ge 4.20 1.38 -3.54", "Ge -1.45 -4.29 -3.54", "H -4.59 -2.90 -1.28"]}, "run_times": ["the ground state of a slab in VASP, in PBEsol and then r²SCAN, with its answer to a field (96 atoms): 1,777 s on 16 vCPUs (AMD EPYC).", "the ground state of a slab in VASP, in PBEsol and then r²SCAN and then HSE06 (96 atoms): 2,654 s on 16 vCPUs (AMD EPYC).", "a core hole of a slab in VASP, in PBEsol and then r²SCAN, 3 runs (96 atoms): 453 to 688 s each on 16 vCPUs (AMD EPYC, Intel Xeon).", "a core hole of a slab in VASP, in PBEsol and then r²SCAN and then HSE06, 3 runs (96 atoms): 1,330 to 1,802 s each on 16 vCPUs (AMD EPYC)."]}